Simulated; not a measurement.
{"formula": "NiS", "space_group": "P6_3/mmc", "property": "relaxed structure and ground state", "method": {"name": "vdW-DF-cx", "program": "VASP 6.6.1", "in_general": "The crystal is relaxed with density functional theory in VASP, a plane-wave PAW code, using vdW-DF-cx, a nonlocal van der Waals functional, with spin. DFT starts from a learned potential's guess (PET-MAD or PET-OMat) where that lies near the starting structure, and from the starting structure too where the guess goes far. A few collinear magnetic orders are tried wherever a moment survives, and the relaxation keeps the starting symmetry unless such an order lowers it. All this is at 0 K, for perfectly ordered crystals, without zero-point energy, spin–orbit coupling or a Hubbard U. VASP gives the energies, forces and stresses, and our own optimiser moves the atoms and the cell, with the stress corrected for the finite cutoff."}, "structure": {"cell": {"a": 3.417, "c": 5.123}, "sites": [["Ni", "2a", 0, 0, 0], ["S", "2c", "1/3", "2/3", 0.25]], "relaxed_in": "vdW-DF-cx", "starting_structure": "a measured one from the Crystallography Open Database", "before_relaxation": {"space_group": "P6_3/mmc", "cell": {"a": 3.439, "c": 5.351}, "sites": [["Ni", "2a", 0, 0, 0], ["S", "2c", "1/3", "2/3", 0.25]]}}, "values": {"volume_Å3_per_atom": 12.95, "density_g_per_cm3": 5.82, "formation_energy_eV_per_atom": -0.372, "band_gap_eV": 0.0, "magnetic_order": "none"}, "measured": ["Measured at 300 K: a = 3.439 Å and c = 5.351 Å (Trahan et al., Physical Review B, 1970; COD 9009240). The relaxed volume is 5.5% smaller."], "notes_on_the_results": {"notes": ["Relaxed NiS: space group P6_3/mmc, 4 atoms in the primitive cell, 12.95 Å³ per atom, 5.82 g/cm³", "Neighbours: Ni has 6 S at 2.35 Å and 2 Ni at 2.56 Å [NiS₆ octahedron, angles 87 to 93°]. S has 6 Ni at 2.35 Å.", "Formation energy: −0.372 eV per atom, from ferromagnetic fcc Ni (space group Fm-3m) and orthorhombic S₈ (space group Fddd).", "Magnetism: no moments. No lower state came from starting with parallel or opposed spins.", "Band gap (vdW-DF-cx): none, so it is a metal. The density of states at the Fermi level, averaged over about 0.1 eV, is 0.60 per eV per atom."]}, "run_times": {"this_calculation": ["VASP, vdW-DF-cx single point, 11 runs (light settings): from 17 s (4 atoms, 600 k-points) to 1.8 min (8 atoms, 300 k-points, spin-polarised) on 16 vCPUs, summing to 8.9 min.", "The learned potential PET-OMat, finite-difference Hessian to precondition DFT's relaxation, 2 runs (4 atoms): 10 to 11 s each on 4 vCPUs (AMD EPYC).", "VASP, vdW-DF-cx relaxation, 2 runs (4 atoms): 90 s (486 k-points, 5 steps) and 2.1 min (2,816 k-points, 3 steps) on 16 vCPUs (Intel Xeon).", "VASP, vdW-DF-cx single point with band energies (4 atoms, 1,152 k-points, bands at 174 k-points): 47 s on 16 vCPUs (Intel Xeon).", "Together these used 3.6 vCPU-hours."]}}